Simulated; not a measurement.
{"formula": "SrCoCuGe2", "space_group": "I-4m2", "property": "electric field gradients and quadrupole couplings", "method": {"name": "r²SCAN", "program": "dft", "known_error": "In our tests on 74 crystals, none a known magnet or with a U, 83 quadrupole couplings lay typically 10% from the measured ones, but small ones can be far off, and in four salts with nearly degenerate d orbitals Fe's Mössbauer splittings were mostly 1.6 to 3 times too large."}, "notes": ["The gradients are for atoms at rest. Vzz is the tensor's principal value of largest size. A coupling is the size of eQVzz/h, for the isotope's tabulated quadrupole moment Q (Stone, IAEA, INDC(NDS)-0833, 2021).", "The gradients are those of the magnetic state, whose order, uneven filling of the orbitals or slight distortion can give a site a gradient or an asymmetry that the structure's symmetry forbids. Where it makes a site's atoms differ, the largest is given. An NQR line leaves out the hyperfine field of that order, which would split it.", "The remaining notes are on the crystal's structure and ground state.", "r²SCAN puts the magnetic metals Cr, Fe and Co too low in energy beside many of their compounds, so one that has been made can seem unstable, most of all where that element is among its competing phases.", "r²SCAN can give a metal moments that are too large, or that the real one lacks, and can choose the wrong order."], "caution": "Some of these results are doubtful; see the notes after them.", "structure": {"cell": {"a": 4.175, "c": 10.446}, "sites": [["Sr", "2a", 0, 0, 0], ["Co", "2c", 0, 0.5, 0.25], ["Cu", "2d", 0, 0.5, 0.75], ["Ge", "4e", 0, 0, 0.367]], "relaxed_in": "r²SCAN", "starting_structure": "a calculated one from the Alexandria database"}, "values": {"sites": {"Sr": {"Vzz_1e21_V_per_m2": -0.98, "asymmetry": 0.13, "isotope": "87Sr", "quadrupole_coupling_size_MHz": 7.25, "highest_NQR_line_MHz": 1.21}, "Co": {"Vzz_1e21_V_per_m2": -5.65, "asymmetry": 0.06, "isotope": "59Co", "quadrupole_coupling_size_MHz": 57.3, "highest_NQR_line_MHz": 12.3}, "Cu": {"Vzz_1e21_V_per_m2": 0.51, "asymmetry": 0.58, "Vzz_axis": "along c", "isotope": "63Cu", "quadrupole_coupling_size_MHz": 2.71, "highest_NQR_line_MHz": 1.43}, "Ge": {"Vzz_1e21_V_per_m2": 10.1, "asymmetry": 0.23, "isotope": "73Ge", "quadrupole_coupling_size_MHz": 47.8, "highest_NQR_line_MHz": 7.93}}}, "ground_state": {"method": "r²SCAN", "program": "dft", "energy_above_hull_meV_per_atom": 40, "magnetic_order": "antiferromagnetic"}, "notes_on_the_results": {"notes": ["By Löwdin's projections, Cu's d orbitals hold 9.68 electrons, and dxy + dx²−y² − (dxz + dyz)/2 − dz² is −0.02, with z along the axis of Vzz. These counts move charge from anions to cations, so they compare only between sites with like neighbours, and to about 0.03 electron. A positive imbalance makes Vzz more positive, but uneven p orbitals, which aren't counted, often outweigh it.", "At Sr, Co and Ge, a coarser mesh of k-points may change the gradient by up to a quarter, or by 0.04 × 10²¹ V/m² where it is small."]}, "run_times": {"this_property": ["r²SCAN single point with electric field gradients, 2 runs (10 atoms, spin-polarised): 1.7 min (1,024 k-points) and 3.9 min (2,160 k-points) on 16 vCPUs (AMD EPYC).", "r²SCAN single point (10 atoms, 560 k-points, spin-polarised): 86 s on 16 vCPUs (AMD EPYC).", "Together these used 1.9 vCPU-hours."]}}